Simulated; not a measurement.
{"formula": "La5IrSb2", "space_group": "Pnma", "property": "relaxed structure and formation energy", "method": {"name": "r²SCAN+rVV10", "program": "dft"}, "notes": ["The values with spin–orbit coupling rest on a further run, with no atom moved. All the others leave it out.", "The hull is built from a list of measured and predicted phases of these elements, in the same method. Most of those were relaxed by a learned potential and then loosely by DFT, which in a few left the potential's cell as it was.", "In our tests the cohesive energies of 22 transition metals missed by 0.4 eV per atom on average, and a compound carries its elements' errors in proportion.", "The states at the Fermi level are averaged over about 0.1 eV.", "A label such as La1 counts that element's sites, in the structure's order.", "The formation energy is relative to double hcp La, fcc Ir and rhombohedral Sb.", "Our list of phases has no other structure of this formula, so none was compared."], "values": {"formation_energy_eV_per_atom": -1.083, "energy_above_hull_meV_per_atom": 0, "cohesive_energy_eV_per_atom": 5.37, "band_gap_eV": 0.0, "states_at_fermi_level_per_eV_per_atom": 0.7, "unenhanced_sommerfeld_coefficient_mJ_per_K2_per_mol_of_atoms": 1.66, "density_g_per_cm3": 7.56, "volume_Å3_per_atom": 31.02, "magnetic_order": "none", "formation_energy_with_spin_orbit_eV_per_atom": -1.081, "band_gap_with_spin_orbit_eV": 0.0, "states_at_fermi_level_with_spin_orbit_per_eV_per_atom": 0.71, "dimensions_of_bonding": 3, "is_polar": false, "nearest_neighbours_Å": {"La–Ir": 2.89, "La–Sb": 3.29}, "neighbours": {"La1": "1 Ir at 3.17 Å, 4 Sb (2 at 3.29 and 2 at 3.30 Å) and 6 La at 3.55 to 3.84 Å", "La2": "1 Ir at 2.91 Å, 4 Sb (2 at 3.34 and 2 at 3.37 Å) and 4 La (2 at 3.94 and 2 at 3.95 Å)", "La3": "1 Ir at 2.89 Å, 4 Sb (2 at 3.31 and 2 at 3.34 Å) and 4 La (1 at 3.66, 1 at 3.84 and 2 at 3.88 Å)", "La4": "2 Ir at 2.92 and 3.04 Å (106° apart), 3 Sb (1 at 3.53, 1 at 3.57 and 1 at 3.65 Å) and 7 La at 3.55 to 3.95 Å", "Ir": "7 La at 2.89 to 3.17 Å", "Sb": "9 La at 3.29 to 3.65 Å"}, "lowest_mixture_of_other_formulas": [{"formula": "La3IrSb", "space_group": "Pnma", "share_of_atoms": 0.625, "formation_energy_eV_per_atom": -1.028, "structure_is_by_analogy": true}, {"formula": "La2Sb", "space_group": "I4/mmm", "share_of_atoms": 0.375, "formation_energy_eV_per_atom": -1.091, "structure_is_from": "the Materials Project"}], "energy_above_that_mixture_meV_per_atom": -31}, "structure": {"cell": {"a": 12.885, "b": 9.231, "c": 8.345}, "sites": [["La", "4c", 0.0037, 0.25, 0.0514], ["La", "4c", 0.1997, 0.25, 0.6245], ["La", "4c", 0.2944, 0.25, 0.152], ["La", "8d", 0.0641, 0.5396, 0.3145], ["Ir", "4c", 0.0123, 0.25, 0.4306], ["Sb", "8d", 0.1721, 0.0074, 0.9237]], "relaxed_in": "r²SCAN+rVV10", "before_relaxation": {"source": "a calculated one from the Alexandria database", "space_group": "Pnma", "cell": {"a": 12.934, "b": 9.251, "c": 8.38}, "sites": [["La", "4c", 0.0034, 0.25, 0.048], ["La", "4c", 0.1984, 0.25, 0.6258], ["La", "4c", 0.2944, 0.25, 0.1535], ["La", "8d", 0.065, 0.54, 0.3142], ["Ir", "4c", 0.0123, 0.25, 0.429], ["Sb", "8d", 0.1726, 0.0072, 0.9249]]}}, "notes_on_the_results": {"notes": ["DFT reaches this structure both by itself and after a learned potential has taken the relaxation's first steps. No distortion of lower symmetry was looked for, except any that an order of spins or orbitals brings, so the crystal may be unstable against one.", "The relaxed crystal is itself among the listed phases, one from Alexandria.", "No lower state came from starting with parallel or opposed spins. The relaxation ended with a net 0.31 μB in its cell of 32 atoms, which counts as only a trace, so the final run had no spin."], "on_the_method": {"known_error": "On compounds with a large volume per atom in our tests, it missed measured formation enthalpies by 0.06 eV per atom and volumes by 1.7% on average. Its competing phases and elements may have used any of our builds. Put on one zero, their energies agreed within 0.13 meV per atom in nine of ten, but about one magnetic run in fifty ended in another state."}}, "run_times": {"relaxation_and_ground_state": ["The learned potential PET-MAD, first guess at the structure, which DFT may not use (32 atoms): 26 s on 4 vCPUs (Intel Xeon).", "r²SCAN+rVV10 single point, 9 runs (32 atoms): from 76 s (36 k-points, light settings) to 14 min (36 k-points, spin-polarised, light settings) on 4 vCPUs (Intel Xeon), summing to 48 min.", "r²SCAN+rVV10 single point, 8 runs: from 49 s (32 atoms, 36 k-points, spin-polarised, light settings) to 5.2 min (64 atoms, 24 k-points, spin-polarised, light settings) on 16 vCPUs, summing to 19 min.", "r²SCAN+rVV10 single point (32 atoms, 36 k-points, spin-polarised, light settings): 5 s on one H100 GPU.", "r²SCAN+rVV10 relaxation, 2 runs (32 atoms, 36 k-points, spin-polarised, 7 steps): 2.9 to 5.3 min each on 16 vCPUs (AMD EPYC).", "r²SCAN+rVV10 relaxation (32 atoms, 24 k-points, spin-polarised, 4 steps): 8 s on one H100 GPU.", "r²SCAN+rVV10 single point with band energies (32 atoms, 75 k-points, bands at 78 k-points): 2.1 min on 16 vCPUs (AMD EPYC).", "r²SCAN+rVV10 single point with density of states (32 atoms, 24 k-points, 192-point k-mesh for the density of states): 3.3 min on 4 vCPUs (Intel Xeon).", "r²SCAN+rVV10+SOC single point with density of states (32 atoms, 24 k-points, 192-point k-mesh for the density of states): 2.7 min on 16 vCPUs (AMD EPYC 9R45).", "Together these used 12 vCPU-hours and 13 s of an H100."]}}